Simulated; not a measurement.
{"material": "amorphous Nb₂O₅", "defect": "Bi in place of Nb", "method": "These results are calculated by density functional theory, in the hybrid HSE06 unless a key names another functional. The film is modelled by 6 periodic cells, with no surface, which were chosen from 8 for a low energy and a wide gap. First the learned potential PET-MAD-S 1.6 quenched them from the melt at about 60 K/ps, with springs to keep hot anions from pairing. r²SCAN then aged each by keeping whichever of over 100 local disturbances lowered it, and r²SCAN+rVV10 relaxed it to zero stress. Plain r²SCAN then relaxed its atoms once more. Each site is a random Nb atom of a cell. The film only relaxes about the defect, and isn't melted or annealed with it, so an impurity that was there during growth may be bonded otherwise. Our plane-wave PAW DFT code relaxed each charge at fixed volume and spin, first in r²SCAN (500 eV) from distorted starts and from the neighbouring charges' structures, and then in HSE06 (450 eV) from the best of those, at Γ. Spin–orbit coupling and zero-point motion are left out. Charged cells have Kumagai and Oba's correction, and vertical levels that of Gake et al., both in our own code, with the film's dielectric constants from perturbation theory in r²SCAN, at Γ in one to three of its cells.", "known_error": "In our tests, mostly on vacancies, H and main-group guests in oxides and nitrides, a site's thermodynamic level in HSE06 moved by 0.05 eV in VASP at the same structures (root mean square), by 0.2 in a cell four times as large, and by 0.2 with 60% more starts, which moved a mean of six sites by 0.1. Most hardly moved, and a few by 1 eV or more. Those starts moved HSE06's vertical levels by 0.4 eV, and formation energies in both HSE06 and r²SCAN by 0.2, apart from two sites in Si₃N₄. Where we compared them, HSE06's gaps of such cells lay from about 1.5 eV under measured ones (SiO₂ and AlN) to about 1 over (Nb₂O₅), so whether a level near an edge is in a real film's gap isn't settled.", "check_against_measurements": "In HSE06, eleven vertical levels in amorphous oxides were 0.9 eV from measured absorption, photoemission and detrapping energies (root mean square), which misses our bar of 0.6, though an absorption also has the attraction that these leave out. The error in a change was 1.2 eV, against 2.1 for predicting none. HSE06's thermodynamic levels in two silicate glasses failed against redox potentials in melts: under 80% of pairs were in order, and changes were worse than predicting none. A melt compensates each charge and these cells don't, and the errors follow the defect's charge, by about 1 eV for each unit.", "warnings": ["Some of these results are doubtful; see the notes after them."], "definitions": "A level is the Fermi level at which two relaxed charges are equal in energy, whatever barrier lies between them. A vertical level keeps the atoms of its first charge, and has no attraction between electron and hole. Each method's edges are its own highest filled and lowest empty levels of the same cell with nothing added. They can be tail states, and they and the film's own traps can lie on the miscoordinated atoms that a fast quench leaves. U is the level at which a charge gains an electron less that at which it loses one. It is given only at sites where every carrier is on or beside the defect, and the spin on the Bi changes in both steps with no bond between anions made or broken, so its mean needn't be the difference of the mean levels. A carrier counts as spread if under about half of it lies in a sphere of 15 atoms' volume. So small a cell can't hold a shallow, hydrogen-like state. A state with no unpaired electron is spin-restricted. Each method has its own state of each charge, which is the lowest that it found, except that one with a spread carrier has to be 0.7 eV lower to count, and one with a carrier trapped elsewhere 0.5 eV. Charges that weren't tried can be lower, as the film itself can trap further carriers. A bond is any contact within 0.45 Å of the covalent radii's sum that no third atom bridges at over 80°. Formation energies have the Fermi level at the method's own valence edge, and exchange atoms with rhombohedral Bi and bcc Nb. They leave out what the glass itself gained, where undoing the defect shows a gain. If the Bi held all the change, its formal valence would be the charge plus 5. An atom's spin or share is that in its Voronoi cell.", "charges_tried": ["+1", "0", "−1", "−2", "−3"], "site": "1 of 6", "place_angstrom": [8.28, 1.23, 5.79], "bonds_of_the_Nb_that_was_there_in_r2scan": "O at 1.83, O at 1.92, O at 1.93, O at 1.95, O at 2.15, O at 2.42 Å", "the_host_cells_atoms_by_number_of_bonds_in_r2scan": {"Nb": {"5": 5, "6": 20, "7": 5}, "O": {"2": 46, "3": 28, "4": 1}}, "structure_before_relaxing_made_from_the_r2scan_host": {"lattice_angstrom": [[11.512, -0.015, 0.574], [-0.01, 10.748, 0.64], [0.573, 0.649, 11.351]], "positions_angstrom": {"Nb1": [6.66, 9.51, 2.52], "Nb2": [5.42, 9.87, 7.7], "Nb3": [1.35, 2.4, 8.86], "Nb4": [9.35, 10.82, 0.12], "Nb5": [4.85, 7.41, 5.69], "Nb6": [1.37, 9.52, 9.82], "Nb7": [2.93, 7.28, 12.13], "Nb8": [1.31, 6.14, 6.34], "Nb9": [6.07, 6.37, 10.17], "Nb10": [9.18, 4.32, 4.48], "Nb11": [0.21, 3.39, 5.44], "Nb12": [8.45, 7.42, 4.72], "Nb13": [11.64, 7.8, 3.93], "Nb14": [4.45, 2.54, 7.27], "Nb15": [4.84, 9.69, 11.32], "Nb16": [7.38, 2.85, 9.11], "Nb17": [4.88, 6.33, 2.7], "Nb18": [8.22, 8.67, 9.58], "Nb19": [0.41, 5.66, 10.1], "Nb20": [8.89, 1.68, 2.22], "Nb21": [4.58, 11.41, 5.07], "Nb22": [0.83, 11.32, 3.8], "Nb23": [3.16, 1.67, 0.41], "Nb24": [9.33, 5.88, 8.01], "Nb25": [3.36, 6.82, 8.75], "Nb26": [10.09, 7.29, 0.98], "Nb27": [10.92, 9.35, 7.28], "Nb28": [5.66, 3.29, 1.01], "Nb29": [5.6, 3.68, 4.57], "O30": [0.55, 2.57, 7.08], "O31": [9.12, 7.92, 11.44], "O32": [4.17, 7.73, 4.01], "O33": [11.04, 6.0, 12.29], "O34": [8.21, 5.82, 3.73], "O35": [5.47, 10.42, 3.51], "O36": [7.19, 9.56, 8.24], "O37": [9.99, 12.15, 1.37], "O38": [10.49, 0.82, -1.7], "O39": [3.96, 7.71, 1.37], "O40": [9.75, 2.8, 5.75], "O41": [4.13, 2.53, 5.24], "O42": [11.93, 7.79, 10.79], "O43": [4.77, 5.55, 8.98], "O44": [2.79, 2.76, 10.28], "O45": [1.93, 0.61, 9.08], "O46": [2.37, 6.08, 10.71], "O47": [7.7, 6.59, 9.14], "O48": [9.35, 10.58, 6.9], "O49": [2.84, 3.19, 7.82], "O50": [5.41, 2.15, 3.33], "O51": [1.75, 4.51, 5.46], "O52": [2.94, 11.13, 4.53], "O53": [3.98, 11.17, 11.95], "O54": [4.82, 10.13, 9.47], "O55": [0.87, 9.41, 3.04], "O56": [3.27, 6.6, 6.67], "O57": [9.48, 3.37, 2.92], "O58": [10.19, 8.12, 5.31], "O59": [9.85, 7.58, 2.89], "O60": [4.17, 11.39, 7.31], "O61": [8.54, 4.27, 8.42], "O62": [0.89, 2.18, 4.26], "O63": [4.3, 7.54, 10.4], "O64": [8.35, 1.92, 10.3], "O65": [7.4, 3.32, 4.95], "O66": [10.93, 4.8, 4.67], "O67": [11.14, 9.9, 11.85], "O68": [8.16, 10.55, 1.92], "O69": [0.44, 10.28, 5.51], "O70": [10.45, 5.92, 9.6], "O71": [6.74, 7.34, 5.71], "O72": [7.89, 1.93, 7.56], "O73": [4.99, 5.6, 4.65], "O74": [9.43, 8.01, 8.16], "O75": [6.58, 8.27, 10.51], "O76": [-0.81, 0.88, 2.57], "O77": [0.7, 6.99, 1.65], "O78": [1.66, 5.92, 8.36], "O79": [6.46, 0.56, 5.78], "O80": [6.72, 4.38, 10.44], "O81": [8.93, 10.21, 10.26], "O82": [5.55, 2.26, 8.82], "O83": [5.95, 6.1, 12.02], "O84": [4.77, 9.42, 5.85], "O85": [6.32, 7.53, 2.49], "O86": [0.52, 3.81, 9.87], "O87": [3.72, 3.36, 1.14], "O88": [3.06, 5.69, 2.24], "O89": [11.55, 9.89, 8.91], "O90": [4.96, 7.95, 7.81], "O91": [5.75, 4.5, 2.75], "O92": [1.84, 1.26, 1.68], "O93": [11.93, 7.75, 7.34], "O94": [2.58, 9.11, 11.28], "O95": [8.25, 1.01, 3.88], "O96": [8.87, 5.9, 6.17], "O97": [5.19, 1.59, 0.39], "O98": [5.5, 3.93, 6.63], "O99": [2.48, 8.59, 8.67], "O100": [11.13, 5.18, 7.26], "O101": [6.44, 10.24, 12.13], "O102": [7.82, 9.0, 4.05], "O103": [1.27, 6.96, 4.52], "O104": [7.43, 2.61, 1.48], "Bi105": [8.28, 1.23, 5.79]}}, "gap_in_hse06_ev": 4.23, "gap_in_r2scan_ev": 3.12, "levels": [{"charges": "+1/0", "above_valence_edge_in_hse06_ev": 2.08, "below_conduction_edge_in_hse06_ev": 2.15, "above_valence_edge_in_r2scan_ev": 1.04, "notes_on_hse06": ["Here the spin changes on the atoms beside the Bi, and hardly on the Bi itself."]}, {"charges": "0/−1", "above_valence_edge_in_hse06_ev": 2.11, "below_conduction_edge_in_hse06_ev": 2.12, "above_valence_edge_in_r2scan_ev": 1.31, "notes_on_hse06": ["Here neither charge is the lowest anywhere in the gap."]}, {"charges": "−1/−2", "above_valence_edge_in_hse06_ev": 1.15, "below_conduction_edge_in_hse06_ev": 3.08, "above_valence_edge_in_r2scan_ev": 0.57}, {"charges": "−2/−3", "above_valence_edge_in_hse06_ev": 3.84, "below_conduction_edge_in_hse06_ev": 0.39, "above_valence_edge_in_r2scan_ev": 3.14, "notes_on_hse06": ["Here a carrier lies mainly on the film's atoms beyond the defect's first neighbours at charge −3, in a trap that the film has anyway or that the defect made."]}, {"charges": "0/−2", "above_valence_edge_in_hse06_ev": 1.63, "below_conduction_edge_in_hse06_ev": 2.6, "above_valence_edge_in_r2scan_ev": 0.94}, {"charges": "+1/−2", "above_valence_edge_in_hse06_ev": 1.78, "below_conduction_edge_in_hse06_ev": 2.45, "above_valence_edge_in_r2scan_ev": 0.97}], "vertical_levels": [{"from_charge": "+1", "to_charge": "0", "above_valence_edge_in_hse06_ev": 3.71, "below_conduction_edge_in_hse06_ev": 0.52}, {"from_charge": "−1", "to_charge": "0", "above_valence_edge_in_hse06_ev": 0.67, "below_conduction_edge_in_hse06_ev": 3.56}, {"from_charge": "−1", "to_charge": "−2", "above_valence_edge_in_hse06_ev": 2.38, "below_conduction_edge_in_hse06_ev": 1.85}, {"from_charge": "−2", "to_charge": "−1", "above_valence_edge_in_hse06_ev": 0.19, "below_conduction_edge_in_hse06_ev": 4.04}], "states_in_hse06": [{"charge": "+1", "unpaired_electrons": 1, "carriers": "on or beside the defect", "lowest_of_the_charges_tried_at_fermi_levels": "below 1.78 eV", "formation_energy_in_r2scan_ev": 6.52, "correction_included_in_hse06_ev": 0.1, "bonds_of_the_added_Bi": "O at 2.10, O at 2.15, O at 2.18, O at 2.51 Å", "new_bonds_between_anions": ["O61–O72 at 1.29 Å"], "atoms_with_most_spin": [{"atom": "O72", "spin": 0.53, "from_the_added_atom_angstrom": 2.7, "bonds": "O at 1.29, Nb at 2.18 Å"}, {"atom": "O61", "spin": 0.47, "from_the_added_atom_angstrom": 3.8, "bonds": "O at 1.29, Nb at 2.12 Å"}], "other_minima": [{"uncorrected_energy_over_this_in_hse06_ev": 0.97, "unpaired_electrons": 1, "carriers": "some trapped elsewhere in the film"}, {"uncorrected_energy_over_this_in_hse06_ev": 1.28, "unpaired_electrons": 1}, {"uncorrected_energy_over_this_in_hse06_ev": 1.44, "unpaired_electrons": 1, "carriers": "some trapped elsewhere in the film"}], "unpaired_electrons_tried_in_either_method": [1], "starts": {"HSE06": 4, "r²SCAN": 26}, "largest_force_ev_per_angstrom": 0.031, "relaxed_positions_of_atoms_that_moved_over_0.15_angstrom": {"Nb1": [6.66, 9.33, 2.32], "Nb2": [5.25, 9.98, 7.64], "Nb10": [9.35, 4.64, 4.53], "Nb11": [0.41, 3.26, 5.62], "Nb12": [8.31, 7.55, 4.97], "Nb13": [11.51, 7.74, 3.89], "Nb15": [4.72, 9.6, 11.27], "Nb16": [6.94, 2.73, 9.86], "Nb18": [8.08, 8.74, 9.54], "Nb20": [8.91, 1.97, 2.36], "Nb21": [4.74, 11.39, 4.76], "Nb24": [9.85, 6.3, 7.91], "Nb28": [5.6, 3.47, 1.29], "O30": [0.59, 2.36, 7.17], "O32": [4.31, 7.83, 3.99], "O34": [8.11, 6.06, 3.95], "O35": [5.61, 10.56, 3.31], "O36": [7.06, 9.69, 8.27], "O37": [9.77, 11.94, 1.57], "O38": [10.52, 0.89, -1.52], "O40": [10.07, 3.22, 5.68], "O41": [4.28, 2.4, 5.2], "O45": [1.9, 0.57, 9.26], "O48": [9.54, 10.46, 6.86], "O50": [5.43, 2.35, 3.19], "O52": [3.07, 11.17, 4.31], "O55": [0.61, 9.42, 3.03], "O57": [9.57, 3.62, 2.97], "O59": [9.88, 7.67, 2.75], "O60": [3.94, 11.37, 7.58], "O61": [8.1, 3.94, 8.56], "O62": [1.04, 2.08, 4.4], "O64": [8.32, 1.77, 10.49], "O65": [7.43, 3.53, 4.85], "O66": [10.8, 5.65, 4.34], "O67": [11.21, 9.83, 11.72], "O68": [8.25, 9.85, 1.65], "O69": [0.66, 10.15, 5.48], "O70": [10.36, 5.61, 9.57], "O71": [6.68, 7.37, 6.01], "O72": [8.25, 2.74, 8.11], "O74": [9.37, 8.16, 8.16], "O76": [-0.76, 1.11, 2.77], "O79": [6.16, 0.59, 5.75], "O80": [6.79, 4.5, 10.68], "O82": [5.66, 2.11, 8.62], "O85": [6.32, 7.46, 2.3], "O86": [0.67, 3.8, 9.99], "O87": [3.78, 3.17, 1.32], "O89": [11.68, 9.83, 8.83], "O90": [4.83, 8.05, 7.77], "O91": [5.87, 4.68, 2.83], "O93": [11.47, 7.39, 7.47], "O95": [8.16, 1.0, 3.71], "O96": [8.92, 5.84, 6.38], "O97": [5.22, 1.72, 0.03], "O100": [11.29, 5.04, 7.19], "O101": [6.3, 10.28, 12.07], "O102": [7.62, 8.93, 4.1], "O103": [1.27, 7.2, 4.68]}}, {"charge": "0", "unpaired_electrons": 0, "formation_energy_in_r2scan_ev": 7.56, "bonds_of_the_added_Bi": "O at 2.08, O at 2.11, O at 2.30, O at 2.48 Å", "new_bonds_between_anions": ["O72–O79 at 1.45 Å"], "other_minima": [{"uncorrected_energy_over_this_in_hse06_ev": 0.14, "unpaired_electrons": 0}], "unpaired_electrons_tried_in_either_method": [0], "starts": {"HSE06": 3, "r²SCAN": 21}, "largest_force_ev_per_angstrom": 0.029, "relaxed_positions_of_atoms_that_moved_over_0.15_angstrom": {"Nb9": [5.99, 6.48, 10.35], "Nb10": [9.39, 4.64, 4.52], "Nb11": [0.58, 3.33, 5.58], "Nb12": [8.32, 7.54, 5.07], "Nb14": [4.63, 2.44, 7.19], "Nb16": [7.08, 3.01, 9.93], "Nb17": [4.75, 6.47, 2.79], "Nb20": [8.89, 1.96, 2.31], "Nb24": [9.05, 5.71, 8.23], "Nb28": [5.53, 3.47, 1.4], "Nb29": [5.71, 3.84, 4.61], "O30": [0.69, 2.41, 7.15], "O34": [8.13, 6.1, 3.99], "O35": [5.6, 10.6, 3.45], "O37": [9.8, 12.04, 1.47], "O40": [10.19, 3.24, 5.61], "O41": [4.41, 2.44, 5.18], "O43": [4.83, 5.66, 9.12], "O44": [2.91, 2.85, 10.31], "O45": [1.92, 0.6, 9.29], "O48": [9.4, 10.22, 6.88], "O49": [2.99, 2.89, 7.85], "O50": [5.45, 2.43, 3.18], "O51": [2.0, 4.5, 5.39], "O52": [3.02, 11.13, 4.36], "O55": [0.64, 9.41, 3.08], "O57": [9.48, 3.61, 2.94], "O59": [9.86, 7.7, 2.71], "O60": [4.1, 11.33, 7.15], "O61": [8.22, 4.09, 8.65], "O62": [1.09, 2.11, 4.3], "O65": [7.47, 3.57, 4.91], "O66": [10.8, 5.64, 4.2], "O68": [8.17, 10.11, 1.71], "O70": [10.46, 5.63, 9.48], "O71": [6.68, 7.34, 6.08], "O72": [6.42, 1.19, 7.0], "O74": [9.45, 7.87, 8.29], "O76": [-0.78, 1.12, 2.71], "O80": [6.92, 4.71, 10.88], "O81": [9.02, 10.19, 10.13], "O82": [5.73, 2.49, 8.81], "O83": [5.54, 6.09, 12.16], "O86": [0.67, 3.81, 9.95], "O87": [3.7, 3.2, 1.43], "O88": [2.97, 5.79, 2.35], "O90": [4.82, 8.05, 7.82], "O91": [5.92, 4.78, 2.83], "O96": [8.91, 5.78, 6.38], "O97": [5.25, 1.88, 0.09], "O100": [11.36, 5.05, 7.07], "O102": [7.65, 8.91, 4.14], "Bi105": [8.61, 1.34, 5.79]}}, {"charge": "−1", "unpaired_electrons": 1, "carriers": "on or beside the defect", "formation_energy_in_r2scan_ev": 8.87, "correction_included_in_hse06_ev": -0.05, "bonds_of_the_added_Bi": "O at 2.08, O at 2.10, O at 2.11, O at 2.17, O at 2.48 Å", "atoms_with_most_spin": [{"atom": "O95", "spin": 0.22, "from_the_added_atom_angstrom": 2.2, "bonds": "Nb at 1.84, Bi at 2.17 Å"}, {"atom": "Bi105", "spin": 0.22}, {"atom": "O72", "spin": 0.14, "from_the_added_atom_angstrom": 2.1, "bonds": "Nb at 1.83, Bi at 2.10 Å"}, {"atom": "O48", "spin": 0.13, "from_the_added_atom_angstrom": 2.1, "bonds": "Nb at 1.87, Bi at 2.08 Å"}], "other_minima": [{"uncorrected_energy_over_this_in_hse06_ev": 1.73, "unpaired_electrons": 1, "carriers": "some trapped elsewhere in the film"}], "unpaired_electrons_tried_in_either_method": [1], "starts": {"HSE06": 3, "r²SCAN": 22}, "largest_force_ev_per_angstrom": 0.025, "relaxed_positions_of_atoms_that_moved_over_0.15_angstrom": {"Nb1": [6.64, 9.32, 2.34], "Nb2": [5.33, 10.0, 7.66], "Nb3": [1.4, 2.34, 9.0], "Nb9": [6.07, 6.21, 10.13], "Nb10": [9.35, 4.61, 4.52], "Nb11": [0.39, 3.32, 5.67], "Nb12": [8.37, 7.49, 4.87], "Nb15": [4.62, 9.77, 11.36], "Nb20": [8.92, 1.93, 2.29], "Nb21": [4.73, 11.38, 4.77], "Nb23": [3.07, 1.73, 0.54], "Nb25": [3.5, 6.93, 8.56], "O30": [0.61, 2.36, 7.19], "O32": [4.48, 7.9, 3.84], "O33": [10.89, 5.99, 12.23], "O34": [8.08, 5.96, 3.88], "O35": [5.55, 10.51, 3.3], "O37": [9.8, 11.96, 1.49], "O39": [3.99, 7.63, 1.24], "O40": [10.01, 3.22, 5.74], "O41": [4.36, 2.39, 5.21], "O42": [12.05, 7.71, 10.88], "O43": [4.96, 5.63, 8.71], "O45": [1.9, 0.56, 9.27], "O46": [2.14, 5.76, 11.21], "O48": [9.36, 10.37, 6.95], "O50": [5.4, 2.31, 3.15], "O52": [3.04, 11.19, 4.37], "O53": [3.85, 11.21, 12.13], "O55": [0.66, 9.42, 3.14], "O56": [3.28, 6.7, 6.47], "O57": [9.6, 3.52, 3.0], "O60": [4.12, 11.47, 7.64], "O62": [0.96, 2.12, 4.4], "O63": [4.09, 7.17, 10.36], "O65": [7.42, 3.44, 4.84], "O66": [10.79, 5.6, 4.28], "O68": [8.18, 9.97, 1.64], "O70": [10.62, 5.94, 9.51], "O71": [6.7, 7.36, 5.9], "O75": [6.49, 8.09, 10.44], "O76": [-0.86, 1.03, 2.8], "O78": [1.87, 5.96, 8.4], "O79": [6.3, 0.55, 5.71], "O82": [5.59, 2.43, 8.75], "O83": [5.79, 5.94, 12.0], "O85": [6.39, 7.42, 2.18], "O87": [3.64, 3.32, 1.35], "O90": [4.87, 8.08, 7.68], "O92": [1.64, 1.31, 1.69], "O93": [11.8, 7.63, 7.42], "O95": [8.04, 0.92, 3.54], "O98": [5.44, 4.04, 6.52], "O101": [6.3, 10.23, 12.05], "O102": [7.61, 8.9, 4.06]}}, {"charge": "−2", "unpaired_electrons": 0, "carriers": "on or beside the defect", "lowest_of_the_charges_tried_at_fermi_levels": "above 1.78 eV and below 3.84 eV", "formation_energy_in_r2scan_ev": 9.44, "correction_included_in_hse06_ev": -0.11, "bonds_of_the_added_Bi": "O at 2.12, O at 2.15, O at 2.18 Å", "other_minima": [{"uncorrected_energy_over_this_in_hse06_ev": 0.11, "unpaired_electrons": 0}, {"uncorrected_energy_over_this_in_hse06_ev": 0.23, "unpaired_electrons": 0}], "unpaired_electrons_tried_in_either_method": [0, 2], "starts": {"HSE06": 3, "r²SCAN": 33}, "largest_force_ev_per_angstrom": 0.031, "relaxed_positions_of_atoms_that_moved_over_0.15_angstrom": {"Nb1": [6.69, 9.26, 2.34], "Nb4": [9.25, 10.72, 0.04], "Nb6": [1.23, 9.54, 9.72], "Nb10": [9.33, 4.68, 4.55], "Nb11": [0.43, 3.29, 5.54], "Nb12": [8.3, 7.55, 5.06], "Nb14": [4.62, 2.56, 7.47], "Nb15": [4.7, 9.57, 11.27], "Nb16": [6.93, 2.78, 9.65], "Nb20": [9.09, 1.97, 2.44], "Nb21": [4.8, 11.39, 4.77], "Nb22": [1.05, 11.39, 3.61], "Nb23": [3.42, 1.66, 0.06], "Nb24": [9.13, 5.61, 8.18], "Nb27": [10.92, 9.4, 7.08], "Nb28": [5.74, 3.4, 1.26], "Nb29": [5.59, 3.78, 4.69], "O30": [0.59, 2.37, 7.09], "O34": [8.1, 6.12, 3.95], "O35": [5.65, 10.5, 3.34], "O37": [9.57, 11.97, 1.44], "O40": [10.05, 3.25, 5.65], "O41": [4.52, 2.3, 5.37], "O44": [2.55, 2.79, 10.41], "O48": [9.37, 10.37, 6.92], "O49": [2.85, 3.01, 7.85], "O50": [5.37, 2.33, 3.2], "O52": [3.08, 11.16, 4.48], "O54": [4.94, 10.01, 9.54], "O55": [0.71, 9.45, 3.05], "O57": [9.59, 3.68, 2.97], "O59": [9.9, 7.7, 2.73], "O60": [4.23, 11.43, 7.75], "O61": [8.35, 4.02, 8.58], "O64": [8.27, 1.69, 10.17], "O65": [7.37, 3.58, 4.93], "O66": [10.76, 5.68, 4.33], "O67": [11.21, 9.85, 11.7], "O68": [8.24, 9.76, 1.56], "O71": [6.62, 7.39, 6.0], "O72": [6.59, 2.05, 7.92], "O73": [4.86, 5.66, 4.72], "O76": [-0.58, 1.22, 2.43], "O79": [6.31, 0.31, 5.58], "O80": [6.82, 4.51, 10.63], "O81": [9.05, 10.13, 10.03], "O82": [4.91, 2.68, 9.49], "O84": [4.58, 9.41, 5.85], "O85": [6.31, 7.41, 2.35], "O87": [3.85, 3.19, 1.14], "O91": [5.79, 4.63, 2.87], "O92": [2.09, 1.22, 1.58], "O96": [8.83, 5.79, 6.32], "O97": [5.52, 1.68, 0.18], "O98": [5.3, 4.1, 6.68], "O101": [6.28, 10.17, 12.12], "O102": [7.68, 8.92, 4.1], "O104": [7.5, 2.77, 1.62], "Bi105": [8.16, 1.33, 5.98]}}, {"charge": "−3", "unpaired_electrons": 1, "carriers": "some trapped elsewhere in the film", "lowest_of_the_charges_tried_at_fermi_levels": "above 3.84 eV", "formation_energy_in_r2scan_ev": 12.58, "correction_included_in_hse06_ev": -0.04, "bonds_of_the_added_Bi": "O at 2.11, O at 2.15, O at 2.17, O at 2.59 Å", "atoms_with_most_spin": [{"atom": "Nb25", "spin": 0.72, "from_the_added_atom_angstrom": 7.4, "bonds": "O at 1.96, O at 2.02, O at 2.02, O at 2.06, O at 2.10, O at 2.16, O at 2.50 Å"}], "other_minima": [{"uncorrected_energy_over_this_in_hse06_ev": 0.24, "unpaired_electrons": 1}, {"uncorrected_energy_over_this_in_hse06_ev": 0.35, "unpaired_electrons": 1}], "unpaired_electrons_tried_in_either_method": [1], "starts": {"HSE06": 3, "r²SCAN": 31}, "largest_force_ev_per_angstrom": 0.017, "relaxed_positions_of_atoms_that_moved_over_0.15_angstrom": {"Nb1": [6.67, 9.27, 2.35], "Nb6": [1.28, 9.51, 9.66], "Nb10": [9.34, 4.67, 4.57], "Nb11": [0.44, 3.3, 5.56], "Nb12": [8.29, 7.54, 5.08], "Nb14": [4.64, 2.56, 7.49], "Nb15": [4.72, 9.52, 11.26], "Nb16": [6.95, 2.78, 9.69], "Nb20": [9.06, 1.96, 2.43], "Nb21": [4.8, 11.39, 4.8], "Nb22": [1.04, 11.37, 3.63], "Nb23": [3.41, 1.61, 0.08], "Nb24": [9.16, 5.62, 8.2], "Nb27": [10.9, 9.39, 7.1], "Nb28": [5.71, 3.38, 1.3], "Nb29": [5.6, 3.78, 4.71], "O30": [0.61, 2.36, 7.09], "O32": [4.31, 7.84, 3.97], "O34": [8.1, 6.1, 3.96], "O35": [5.63, 10.51, 3.35], "O37": [9.63, 11.97, 1.45], "O40": [10.05, 3.24, 5.67], "O41": [4.53, 2.31, 5.39], "O43": [4.9, 5.55, 9.11], "O44": [2.55, 2.76, 10.43], "O46": [2.32, 5.97, 10.83], "O48": [9.35, 10.35, 6.9], "O49": [2.87, 3.02, 7.87], "O50": [5.37, 2.34, 3.22], "O54": [4.92, 9.98, 9.53], "O55": [0.7, 9.44, 3.06], "O57": [9.59, 3.66, 2.98], "O59": [9.89, 7.69, 2.72], "O60": [4.25, 11.44, 7.77], "O61": [8.37, 4.03, 8.61], "O64": [8.28, 1.7, 10.21], "O65": [7.38, 3.57, 4.96], "O66": [10.77, 5.66, 4.32], "O68": [8.21, 9.83, 1.6], "O71": [6.62, 7.37, 6.02], "O72": [6.62, 2.07, 7.94], "O73": [4.87, 5.66, 4.71], "O76": [-0.57, 1.2, 2.45], "O79": [6.32, 0.32, 5.59], "O80": [6.88, 4.49, 10.7], "O81": [9.01, 10.14, 10.07], "O82": [4.92, 2.66, 9.51], "O83": [5.85, 6.01, 12.17], "O84": [4.59, 9.43, 5.85], "O85": [6.33, 7.4, 2.34], "O87": [3.84, 3.15, 1.17], "O91": [5.85, 4.63, 2.89], "O92": [2.11, 1.17, 1.6], "O96": [8.85, 5.79, 6.33], "O97": [5.5, 1.66, 0.2], "O98": [5.3, 4.11, 6.69], "O100": [11.21, 5.05, 7.21], "O101": [6.28, 10.16, 12.12], "O102": [7.66, 8.9, 4.12], "O104": [7.49, 2.7, 1.64], "Bi105": [8.17, 1.33, 5.99]}}], "notes_on_the_results": {"warnings": ["A later check found that this learned potential's quench tends to leave Nb₂O₅ too open. We haven't tested how that affects the defects."]}}